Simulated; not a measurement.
{"formula": "ScZr9In2", "space_group": "P4/mmm", "property": "orbital make-up of the electronic states", "method": {"name": "r²SCAN, with Löwdin's projections of the states", "program": "our DFT code", "known_error": "In our tests on 61 crystals, our DFT code and VASP agreed within 0.05 eV on a centre and 1 point on a share nine times in ten, but another choice of orbitals often changes a share by 10 to 60% of itself, and typically moves a centre by 0.1 eV, or by 0.3 for an early metal's d and 0.7 for a metal's p."}, "notes": ["Our DFT code projects the states on free atoms' orbitals, made orthogonal by Löwdin's method, and our own script averages over energy, so counts and shares are approximate.", "A shell's centre is the mean energy of the middle 80% of its filled states, over all its element's atoms, and its marks are the means around their 10% and 90% points. Its count includes its share of the bonds, so a formally empty shell has one too.", "Energies are from the Fermi level, and states are counted down to −17 eV. A shell may have gaps between its marks, so its centre is a mean and needn't be a level. Weight in a distant band can pull a mark far out, and the centre too.", "Densities of states are of both spins, and are converged to about 5%, except beside narrow peaks and in dips. Those at the Fermi level are averaged over about 0.1 eV, so beside a steep edge they take in its tail.", "The rest of the states lies in shells that aren't named, such as most elements' outer s, or in no orbital, as between the atoms. Most metals' empty p shells aren't projected on, so their neighbours' counts and shares take in part of that weight.", "The d shell of Sc is wide enough to take in part of the neighbours' states, so its weight in the filled states and at the Fermi level can be too high.", "These states are calculated without spin–orbit coupling, which would split In 5p."], "structure": {"cell": {"a": 4.49, "c": 13.524}, "sites": [["Sc", "1a", 0, 0, 0], ["Zr", "1c", 0.5, 0.5, 0], ["Zr", "2e", 0, 0.5, 0.5], ["Zr", "2h", 0.5, 0.5, 0.3378], ["Zr", "4i", 0, 0.5, 0.1693], ["In", "2g", 0, 0, 0.3348]], "relaxed_in": "r²SCAN", "starting_structure": "a calculated one from the Alexandria database"}, "values": {"filled_shells": {"Sc 3d": {"electrons_per_atom": 1.7, "centre_eV": -1.14, "lower_mark_eV": -2.4, "upper_mark_eV": -0.2}, "Zr 4d": {"electrons_per_atom": 3.1, "centre_eV": -1.33, "lower_mark_eV": -3.0, "upper_mark_eV": -0.3}, "In 5s": {"electrons_per_atom": 1.1, "centre_eV": -6.24, "lower_mark_eV": -7.0, "upper_mark_eV": -4.3}, "In 5p": {"electrons_per_atom": 2.5, "centre_eV": -2.3, "lower_mark_eV": -3.8, "upper_mark_eV": -0.8}}, "states_at_the_fermi_level_per_eV_per_atom": 1.04, "mean_states_per_eV_per_atom_in_ranges_from_the_fermi_level": {"−1.5 to 0 eV": 1.15, "−0.3 to 0 eV": 1.03, "0 to 0.3 eV": 0.86, "0 to 1.5 eV": 1.03}, "shares_at_the_fermi_level_percent": {"Zr 4d": 75, "Sc 3d": 7, "In 5p": 5, "In 5s": 1, "the rest": 12}, "states_at_the_fermi_level_per_eV_per_atom_of_its_element": {"Sc 3d": 0.88, "Zr 4d": 1.04, "In 5s": 0.04, "In 5p": 0.34}}, "ground_state": {"method": "r²SCAN", "program": "our DFT code", "energy_above_hull_meV_per_atom": 37, "magnetic_order": "none"}, "notes_on_the_results": {"notes": ["Within 1.5 eV of the Fermi level the density of states, per eV and atom and averaged over about 0.1 eV, is highest (1.46) at +0.60 eV. It stays above half of that from −1.93 to +1.23 eV, which reaches beyond those 1.5 eV. Within 1.5 eV of the Fermi level it is lowest (0.64) at +1.30 eV."]}, "run_times": {"this_property": ["Our DFT code, r²SCAN single point with density of states (12 atoms, 192 k-points, 1,125-point k-mesh for the density of states): 22 s on 16 vCPUs (AMD EPYC)."]}}